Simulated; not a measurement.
{"formula": "Ba2SiTe4", "space_group": "P2_1/m", "property": "relaxed structure and formation energy", "method": {"name": "r²SCAN+rVV10", "program": "dft", "known_error": "On compounds with a large volume per atom in our tests, it missed measured formation enthalpies by 0.06 eV per atom and volumes by 1.7% on average. Its competing phases and elements may have used any of our builds. Put on one zero, their energies agreed within 0.13 meV per atom in nine of ten, but about one magnetic run in fifty ended in another state."}, "notes": ["A learned potential took the relaxation's first steps, and DFT finished it. No distortion of lower symmetry was looked for, except any that an order of spins or orbitals brings, so the crystal may be unstable against one.", "The values with spin–orbit coupling rest on a further run, with no atom moved. All the others leave it out.", "The hull is built from a list of measured and predicted phases of these elements, in the same method. Most of those were relaxed by a learned potential and then loosely by DFT, which in a few left the potential's cell as it was.", "A label such as Ba1 counts that element's sites, in the structure's order.", "The formation energy is relative to bcc Ba, diamond Si and trigonal Te.", "The gap in r²SCAN+rVV10 is typically 20 to 30% too narrow, by our tests.", "With spin–orbit coupling a gap in r²SCAN+rVV10 is usually too narrow, so it needn't be nearer the real one than the gap without."], "caution": "Some of these results are doubtful; see the notes after them.", "values": {"formation_energy_eV_per_atom": -1.28, "energy_above_hull_meV_per_atom": 3, "cohesive_energy_eV_per_atom": 4.04, "band_gap_eV": 1.41, "gap_is_direct": false, "least_direct_gap_eV": 1.44, "density_g_per_cm3": 5.2, "volume_Å3_per_atom": 37.08, "magnetic_order": "none", "formation_energy_with_spin_orbit_eV_per_atom": -1.273, "band_gap_with_spin_orbit_eV": 1.27, "least_direct_gap_with_spin_orbit_eV": 1.29, "dimensions_of_bonding": 3, "is_polar": false, "nearest_neighbours_Å": {"Si–Te": 2.5, "Ba–Te": 3.46}, "neighbours": {"Ba1": "9 Te at 3.46 to 4.21 Å and 2 Si at 3.96 and 4.07 Å", "Ba2": "8 Te at 3.50 to 3.91 Å", "Si": "4 Te (2 at 2.50 and 2 at 2.51 Å) [SiTe₄ tetrahedron, angles 103 to 118°]", "Te1": "1 Si at 2.51 Å and 4 Ba (1 at 3.46, 1 at 3.50 and 2 at 3.91 Å)", "Te2": "1 Si at 2.51 Å and 5 Ba at 3.57 to 4.21 Å", "Te3": "1 Si at 2.50 Å and 4 Ba at 3.51 to 3.59 Å"}, "lowest_mixture_of_other_formulas": [{"formula": "Ba2Si2Te5", "space_group": "Pna2_1", "share_of_atoms": 0.429, "formation_energy_eV_per_atom": -1.046, "structure_is_by_analogy": true}, {"formula": "Ba2SiTe5", "space_group": "Pnma", "share_of_atoms": 0.381, "formation_energy_eV_per_atom": -1.136, "structure_is_by_analogy": true}, {"formula": "BaTe", "space_group": "Fm-3m", "share_of_atoms": 0.191, "formation_energy_eV_per_atom": -2.114, "structure_is_from": "the Materials Project"}], "energy_above_that_mixture_meV_per_atom": 3}, "measured": ["Measured: density 5.22 g/cm³ (monoclinic)."], "structure": {"cell": {"a": 7.491, "b": 7.601, "c": 9.634, "beta": 108.84}, "sites": [["Ba", "2e", 0.2176, 0.25, 0.0497], ["Ba", "2e", 0.2785, 0.25, 0.575], ["Si", "2e", 0.7911, 0.25, 0.2077], ["Te", "2e", 0.5924, 0.25, 0.3738], ["Te", "2e", 0.6257, 0.25, 0.9354], ["Te", "4f", 0.0093, 0.5076, 0.2702]], "relaxed_in": "r²SCAN+rVV10", "before_relaxation": {"source": "a calculated one from the Materials Project", "space_group": "P2_1/m", "cell": {"a": 7.61, "b": 7.705, "c": 9.719, "beta": 108.64}, "sites": [["Ba", "2e", 0.22, 0.25, 0.0506], ["Ba", "2e", 0.2762, 0.25, 0.5741], ["Si", "2e", 0.7905, 0.25, 0.2075], ["Te", "2e", 0.594, 0.25, 0.3729], ["Te", "2e", 0.6262, 0.25, 0.938], ["Te", "4f", 0.0057, 0.5048, 0.2687]]}}, "notes_on_the_results": {"notes": ["Through its 9 Te, Ba1 shares faces with 4 Ba and 1 Si, edges with 4 Ba and 3 Si, and corners with 9 Ba. Through its 8 Te, Ba2 shares faces with 2 Ba, edges with 6 Ba and 3 Si, and corners with 7 Ba and 2 Si. Through its 4 Te, Si shares a face with 1 Ba, edges with 6 Ba, and corners with 2 Ba.", "Learned potentials relaxed some other structures of this formula and put them higher, and DFT didn't calculate them, so one may still be lower. The nearest is in space group Pnma, and is estimated to lie about 40 meV per atom higher.", "The relaxed crystal is itself among the listed phases, one from the Materials Project, and the Materials Project or the COD lists a sample in its space group.", "No moments survive from a start with parallel spins.", "The band gap is indirect, from Γ to the zone-boundary point k = (0.5, 0, 0). The least direct gap lies at Γ. Here k is in the reciprocal axes of the conventional cell."]}, "run_times": {"relaxation_and_ground_state": ["r²SCAN+rVV10 single point, 2 runs (14 atoms): 12 s (18 k-points) and 27 s (3×3×3 k-mesh, spin-polarised) on 4 vCPUs (Intel Xeon).", "r²SCAN+rVV10 relaxation, 2 runs (14 atoms): 46 s (80 k-points, 5 steps) and 47 s (3×3×3 k-mesh, 7 steps) on 4 vCPUs (Intel Xeon).", "r²SCAN+rVV10 single point with band energies, 2 runs (14 atoms, 3×3×3 k-mesh): 27 s (bands at 10 k-points) and 38 s (bands at 56 k-points) on 4 vCPUs (Intel Xeon).", "r²SCAN+rVV10+SOC single point with band energies (14 atoms, 18 k-points, bands at 12 k-points): 57 s on 4 vCPUs (Intel Xeon Platinum 8375C).", "r²SCAN+rVV10+SOC single point with band energies (14 atoms, 18 k-points, with a search for the band edges over many further k-points): 33 s on 16 vCPUs (Intel Xeon).", "Together these used 26 vCPU-minutes."]}}